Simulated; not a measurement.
{"formula": "Ni5O4(AsO4)2", "space_group": "C2", "property": "band gap", "method": {"name": "HSE06, without phonons or spin–orbit coupling", "program": "dft", "known_error": "In our tests on 44 magnetic insulators of 3d metals, HSE06 missed the measured gap, mostly an edge of absorption, by 0.7 eV on average, and was usually too wide."}, "notes": ["The least direct gap is taken within one spin.", "HSE06's band edges were sought on its k-mesh, at points where the ground state's bands lie at or near their edges, and where its own levels pointed to a narrower gap. So a place that symmetry doesn't fix is usually taken from those bands, and is only rough.", "HSE06 can hold up moments and open a false gap in a compound that is really a metal, as many with one d electron or a mixed valence are.", "Coordinates of k are in the reciprocal axes of the conventional cell.", "The remaining notes are on the crystal's structure and ground state.", "r²SCAN+U can choose the wrong magnetic order, or give one to a crystal that really has none.", "With a U, an order of the d orbitals can distort a crystal far more than it really does."], "values": {"band_gap_eV": 1.23, "gap_type": "indirect", "valence_top_at": "near k = (0.97, 0.03, −0.08)", "conduction_bottom_at": "zone-boundary point k = (0, 0, 0.5)", "least_direct_gap_eV": 1.57, "least_direct_gap_at": "near k = (0.44, 0.06, 0.24)", "sizes_of_the_largest_moments_within_atomic_spheres_μB": {"Ni": 1.72, "O": 0.35}}, "structure": {"cell": {"a": 9.328, "b": 8.63, "c": 5.054, "beta": 96.25}, "sites": [["Ni", "2a", 0, 0, 0], ["Ni", "2a", 0, 0.3314, 0], ["Ni", "2a", 0, 0.6637, 0], ["Ni", "2b", 0, 0.4887, 0.5], ["Ni", "2b", 0, 0.8428, 0.5], ["As", "4c", 0.1846, 0.1662, 0.5522], ["O", "4c", 0.0905, 0.4939, 0.8451], ["O", "4c", 0.0928, 0.8314, 0.8615], ["O", "4c", 0.1175, 0.1676, 0.8567], ["O", "4c", 0.1304, 0.009, 0.3735], ["O", "4c", 0.1305, 0.6623, 0.3836], ["O", "4c", 0.1309, 0.3276, 0.3768]], "relaxed_in": "r²SCAN+U (U = 2.4 eV on Ni)", "starting_structure": "a calculated one from the Materials Project"}, "ground_state": {"method": "r²SCAN+U", "program": "dft", "energy_above_hull_meV_per_atom": 96, "band_gap_eV": 0.12, "magnetic_order": "ferrimagnetic"}, "notes_on_the_results": {"notes": ["Both edges belong to the majority spin.", "The remaining notes are on the crystal's structure and ground state.", "The crystal's relaxation began in space group C2/m with 19 atoms in the primitive cell, and didn't keep that symmetry."]}, "run_times": {"this_property": ["HSE06 single point with band energies, 3 runs (19 atoms, 32 k-points, spin-polarised): from 98 s (bands at 4 k-points) to 2.4 min (bands at 16 k-points) on 16 vCPUs (AMD EPYC), summing to 5.8 min."]}}